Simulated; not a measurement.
{"series": "Permittivity and gap: rock-salt MgO with 1 M for Mg and 1 N for O in 16 formula units, in the lowest arrangement found, stress-free", "what_changes": "M", "about": "These values are gathered from the members' own records, and the series may have further members that aren't given here. A pair of members is compared in the methods that have both. The methods disagree on it if two put it in opposite orders, each by more than any stated margin, and it's otherwise too close to tell if one is within that margin. Signs are counted likewise. A percentage is null where the mean size is within the margin. Agreement between methods doesn't show that they're right.", "quantities": [{"quantity": "1000 over the mean static permittivity", "methods_and_checks": ["DFT in VASP at 0 K, in small ordered cells, from structures that the learned potential PET-MAD proposed. Each functional has its own relaxations. Of the checks against measurements that bear on such cells, r²SCAN+rVV10 passed 2 and missed 1, as the members' records say. It missed the check of changes with doping and alloying. A doped cell is one arrangement in one shape of cell, either of which can decide the sign of a change. Measured films of about Mg₁₃Be₃O₁₆ have a permittivity of 18 (Lee and others), nearly twice MgO's, which this method misses: r²SCAN+rVV10 gives about 9.6, against MgO's 9.5."], "members": [{"member": "Al", "r²SCAN+rVV10": 93.1, "PBEsol": 86.9, "LDA": 94.1}, {"member": "B", "note": "By formal charges, its ions' shifts give a polarisation in µC/cm² of 24.6 in r²SCAN+rVV10, 24.6 in PBEsol and 24.8 in the LDA.", "r²SCAN+rVV10": 101.5, "PBEsol": 95.0, "LDA": 102.0}, {"member": "Sc", "note": "By formal charges, its ions' shifts give a polarisation in µC/cm² of 2.2 in r²SCAN+rVV10, 2.2 in PBEsol and 2.2 in the LDA.", "r²SCAN+rVV10": 93.3, "PBEsol": 87.4, "LDA": 93.6}], "agreement": {"margin": 0.8, "all methods": {"on_each_member's_sign": {"agree": 3, "disagree": 0}, "on_each_pair's_order": {"agree": 2, "disagree": 0, "too_close_to_tell": 1}}, "PBEsol against r²SCAN+rVV10": {"on_each_member's_sign": {"agree": 3, "disagree": 0}, "on_each_pair's_order": {"agree": 2, "disagree": 0, "too_close_to_tell": 1}, "mean_difference": -6.2, "mean_absolute_difference_as_percent_of_the_mean_size": 6.5, "mean_absolute_difference_in_changes_between_members_as_percent_of_their_mean_size": 7.1}, "LDA against r²SCAN+rVV10": {"on_each_member's_sign": {"agree": 3, "disagree": 0}, "on_each_pair's_order": {"agree": 2, "disagree": 0, "too_close_to_tell": 1}, "mean_difference": 0.6, "mean_absolute_difference_as_percent_of_the_mean_size": 0.6, "mean_absolute_difference_in_changes_between_members_as_percent_of_their_mean_size": 8.3}}}, {"quantity": "the permittivity between fields of ±1 MV/cm along the most polarisable axis", "methods_and_checks": ["DFT in VASP at 0 K, in small ordered cells, from structures that the learned potential PET-MAD proposed. Each functional has its own relaxations. For such cells it has no check against measurements. A doped cell is one arrangement in one shape of cell, either of which can decide the sign of a change."], "members": [{"member": "Al", "r²SCAN+rVV10": 10.8, "PBEsol": 11.6, "LDA": 10.7}, {"member": "B", "r²SCAN+rVV10": 9.98, "PBEsol": 10.7, "LDA": 9.92}, {"member": "Sc", "r²SCAN+rVV10": 11.0, "PBEsol": 11.7, "LDA": 10.9}], "agreement": {"margin": 0.3, "all methods": {"on_each_member's_sign": {"agree": 3, "disagree": 0}, "on_each_pair's_order": {"agree": 2, "disagree": 0, "too_close_to_tell": 1}}, "PBEsol against r²SCAN+rVV10": {"on_each_member's_sign": {"agree": 3, "disagree": 0}, "on_each_pair's_order": {"agree": 2, "disagree": 0, "too_close_to_tell": 1}, "mean_difference": 0.74, "mean_absolute_difference_as_percent_of_the_mean_size": 7.0, "mean_absolute_difference_in_changes_between_members_as_percent_of_their_mean_size": 9.8}, "LDA against r²SCAN+rVV10": {"on_each_member's_sign": {"agree": 3, "disagree": 0}, "on_each_pair's_order": {"agree": 2, "disagree": 0, "too_close_to_tell": 1}, "mean_difference": -0.0867, "mean_absolute_difference_as_percent_of_the_mean_size": 0.8, "mean_absolute_difference_in_changes_between_members_as_percent_of_their_mean_size": 3.9}}}, {"quantity": "the gap, in eV", "methods_and_checks": ["DFT in VASP at 0 K, in small ordered cells, from structures that the learned potential PET-MAD proposed. Each functional has its own relaxations, but for the hybrids and any G₀W₀, which are on the r²SCAN+rVV10 structures. Of the checks against measurements that bear on such cells, HSE06 passed 1 and missed none, as the members' records say. A doped cell is one arrangement in one shape of cell, either of which can decide the sign of a change."], "members": [{"member": "Al", "r²SCAN+rVV10": 4.51, "PBEsol": 3.57, "LDA": 3.9, "HSE06": 5.36, "dielectric-dependent hybrid": 6.62}, {"member": "B", "r²SCAN+rVV10": 4.89, "PBEsol": 3.93, "LDA": 4.25, "HSE06": 5.78, "dielectric-dependent hybrid": 7.09}, {"member": "Sc", "r²SCAN+rVV10": 4.87, "PBEsol": 3.93, "LDA": 4.25, "HSE06": 5.66, "dielectric-dependent hybrid": 6.8}], "agreement": {"margin": 0.02, "all methods": {"on_each_member's_sign": {"agree": 3, "disagree": 0}, "on_each_pair's_order": {"agree": 2, "disagree": 0, "too_close_to_tell": 1}}, "PBEsol against r²SCAN+rVV10": {"on_each_member's_sign": {"agree": 3, "disagree": 0}, "on_each_pair's_order": {"agree": 2, "disagree": 0, "too_close_to_tell": 1}, "mean_difference": -0.947, "mean_absolute_difference_as_percent_of_the_mean_size": 19.9, "mean_absolute_difference_in_changes_between_members_as_percent_of_their_mean_size": 5.3}, "LDA against r²SCAN+rVV10": {"on_each_member's_sign": {"agree": 3, "disagree": 0}, "on_each_pair's_order": {"agree": 2, "disagree": 0, "too_close_to_tell": 1}, "mean_difference": -0.623, "mean_absolute_difference_as_percent_of_the_mean_size": 13.1, "mean_absolute_difference_in_changes_between_members_as_percent_of_their_mean_size": 7.9}, "HSE06 against r²SCAN+rVV10": {"on_each_member's_sign": {"agree": 3, "disagree": 0}, "on_each_pair's_order": {"agree": 2, "disagree": 0, "too_close_to_tell": 1}, "mean_difference": 0.843, "mean_absolute_difference_as_percent_of_the_mean_size": 17.7, "mean_absolute_difference_in_changes_between_members_as_percent_of_their_mean_size": 26.3}, "dielectric-dependent hybrid against r²SCAN+rVV10": {"on_each_member's_sign": {"agree": 3, "disagree": 0}, "on_each_pair's_order": {"agree": 2, "disagree": 0, "too_close_to_tell": 1}, "mean_difference": 2.08, "mean_absolute_difference_as_percent_of_the_mean_size": 43.7, "mean_absolute_difference_in_changes_between_members_as_percent_of_their_mean_size": 71.1}}}]}